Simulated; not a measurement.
{"material": "amorphous InGaZnO₄", "defect": "W in place of Ga", "method": "These results are calculated by density functional theory, in the hybrid HSE06 unless a key names another functional. The film is modelled by 6 periodic cells, with no surface, which were chosen from 8 for a low energy and a wide gap. First the learned potential PET-MAD-S 1.6 quenched them from the melt at about 60 K/ps, with springs to keep hot anions from pairing. r²SCAN then aged each by keeping whichever of over 100 local disturbances lowered it, and r²SCAN+rVV10 relaxed it to zero stress. Plain r²SCAN then relaxed its atoms once more. Each site is a random Ga atom of a cell. The film only relaxes about the defect, and isn't melted or annealed with it, so an impurity that was there during growth may be bonded otherwise. Our plane-wave PAW DFT code relaxed each charge at fixed volume and spin, first in r²SCAN (500 eV) from distorted starts and from the neighbouring charges' structures, and then in HSE06 (450 eV) from the best of those, at the k-point (¼, ¼, ¼), with Γ too for the band edges. Spin–orbit coupling and zero-point motion are left out. Charged cells have Kumagai and Oba's correction, and vertical levels that of Gake et al., both in our own code, with the film's dielectric constants from perturbation theory in r²SCAN, at Γ in one to three of its cells.", "known_error": "In our tests, mostly on vacancies, H and main-group guests in oxides and nitrides, a site's thermodynamic level in HSE06 moved by 0.05 eV in VASP at the same structures (root mean square), by 0.2 in a cell four times as large, and by 0.2 with 60% more starts, which moved a mean of six sites by 0.1. Most hardly moved, and a few by 1 eV or more. Those starts moved HSE06's vertical levels by 0.4 eV, and formation energies in both HSE06 and r²SCAN by 0.2, apart from two sites in Si₃N₄. Where we compared them, HSE06's gaps of such cells lay from about 1.5 eV under measured ones (SiO₂ and AlN) to about 1 over (Nb₂O₅), so whether a level near an edge is in a real film's gap isn't settled.", "check_against_measurements": "In HSE06, eleven vertical levels in amorphous oxides were 0.9 eV from measured absorption, photoemission and detrapping energies (root mean square), which misses our bar of 0.6, though an absorption also has the attraction that these leave out. The error in a change was 1.2 eV, against 2.1 for predicting none. HSE06's thermodynamic levels in two silicate glasses failed against redox potentials in melts: under 80% of pairs were in order, and changes were worse than predicting none. A melt compensates each charge and these cells don't, and the errors follow the defect's charge, by about 1 eV for each unit.", "definitions": "A level is the Fermi level at which two relaxed charges are equal in energy, whatever barrier lies between them. A vertical level keeps the atoms of its first charge, and has no attraction between electron and hole. Each method's edges are its own highest filled and lowest empty levels of the same cell with nothing added. They can be tail states, and they and the film's own traps can lie on the miscoordinated atoms that a fast quench leaves. U is the level at which a charge gains an electron less that at which it loses one. It is given only at sites where every carrier is on or beside the defect, and the spin on the W changes in both steps with no bond between anions made or broken, so its mean needn't be the difference of the mean levels. A carrier counts as spread if under about half of it lies in a sphere of 15 atoms' volume. So small a cell can't hold a shallow, hydrogen-like state. A state with no unpaired electron is spin-restricted. Each method has its own state of each charge, which is the lowest that it found, except that one with a spread carrier has to be 0.7 eV lower to count, and one with a carrier trapped elsewhere 0.5 eV. Charges that weren't tried can be lower, as the film itself can trap further carriers. A bond is any contact within 0.45 Å of the covalent radii's sum that no third atom bridges at over 80°. Formation energies have the Fermi level at the method's own valence edge, and exchange atoms with bcc W and α-Ga. They leave out what the glass itself gained, where undoing the defect shows a gain. If the W held all the change, its formal valence would be the charge plus 3. An atom's spin or share is that in its Voronoi cell.", "charges_tried": ["+3", "+2", "+1", "0", "−1"], "site": "2 of 6", "place_angstrom": [1.26, 4.55, 8.1], "bonds_of_the_Ga_that_was_there_in_r2scan": "O at 1.83, O at 1.85, O at 1.87, O at 2.01, O at 2.02 Å", "the_host_cells_atoms_by_number_of_bonds_in_r2scan": {"Ga": {"4": 6, "5": 8, "6": 1}, "In": {"5": 10, "6": 5}, "O": {"3": 24, "4": 36}, "Zn": {"4": 9, "5": 6}}, "structure_before_relaxing_made_from_the_r2scan_host": {"lattice_angstrom": [[10.762, 0.066, 0.097], [0.063, 10.805, 0.177], [0.095, 0.18, 10.939]], "positions_angstrom": {"Ga1": [2.59, 1.94, 9.95], "Ga2": [9.46, 5.18, 1.3], "Ga3": [8.39, 5.13, 3.94], "Ga4": [6.29, 9.72, 11.12], "Ga5": [4.01, 0.73, 1.12], "Ga6": [6.74, 2.55, 2.58], "Ga7": [10.68, 6.8, 5.81], "Ga8": [8.2, 8.57, 4.91], "Ga9": [0.87, 7.82, 10.65], "Ga10": [3.27, 10.95, 4.59], "Ga11": [10.82, 9.31, 8.26], "Ga12": [5.03, 8.96, 6.16], "Ga13": [10.84, 10.17, 5.41], "Ga14": [7.65, 3.0, 7.92], "In15": [9.28, 6.02, 9.02], "In16": [0.11, 2.49, 3.29], "In17": [4.53, 4.32, 8.61], "In18": [1.58, 4.73, 0.12], "In19": [3.79, 6.86, 1.08], "In20": [5.02, 1.25, 7.4], "In21": [2.47, 7.81, 7.76], "In22": [6.45, 4.66, 0.59], "In23": [7.12, 6.26, 6.6], "In24": [5.58, 7.35, 9.18], "In25": [9.94, 1.98, 0.24], "In26": [10.5, 1.49, 8.12], "In27": [7.66, 9.73, 8.04], "In28": [9.11, 10.71, 2.88], "In29": [1.54, -0.77, 1.87], "O30": [0.79, 1.58, 9.8], "O31": [6.65, 2.2, 6.33], "O32": [8.01, 4.81, 7.81], "O33": [10.56, 5.55, 7.14], "O34": [3.7, 5.92, 4.23], "O35": [1.93, 3.27, 3.97], "O36": [2.5, 5.78, 7.56], "O37": [8.74, 2.41, 9.47], "O38": [5.19, 3.3, 3.35], "O39": [0.21, 6.23, 1.0], "O40": [3.24, 0.99, 2.78], "O41": [0.17, 4.73, 9.59], "O42": [0.91, 6.65, 4.17], "O43": [9.47, 10.35, 9.03], "O44": [1.7, 10.01, 4.28], "O45": [2.45, 6.85, 10.43], "O46": [6.78, 5.02, 4.88], "O47": [5.78, 6.3, 1.88], "O48": [5.98, 2.78, 8.81], "O49": [10.55, 3.63, 1.44], "O50": [3.52, 1.16, 5.84], "O51": [9.92, 0.97, 4.46], "O52": [4.34, 8.73, 8.19], "O53": [4.11, 3.74, 6.53], "O54": [4.89, 8.53, 10.82], "O55": [5.25, 6.01, 7.52], "O56": [10.02, 9.07, 4.0], "O57": [6.51, 7.97, 5.59], "O58": [0.98, 3.03, 7.03], "O59": [4.65, 9.75, 4.46], "O60": [8.87, 6.41, 2.65], "O61": [7.66, 8.47, 0.38], "O62": [3.41, 2.37, 0.53], "O63": [7.3, 1.08, 3.52], "O64": [8.87, 6.82, 5.34], "O65": [8.54, 0.46, 0.73], "O66": [9.07, 2.29, 6.86], "O67": [7.85, 4.05, 2.41], "O68": [2.81, 10.54, 0.41], "O69": [7.53, 7.61, 8.38], "O70": [5.66, 10.69, 1.51], "O71": [9.84, 4.11, 4.41], "O72": [6.04, 10.35, 6.89], "O73": [6.3, 2.59, 0.79], "O74": [10.92, 0.94, 1.97], "O75": [0.5, 8.24, 6.59], "O76": [1.64, 9.1, 9.21], "O77": [10.29, 7.79, 9.43], "O78": [2.63, 3.78, 9.35], "O79": [3.59, 0.92, 8.82], "O80": [8.37, 5.52, 10.86], "O81": [0.57, 10.71, 7.01], "O82": [2.87, 4.91, 1.76], "O83": [3.44, 7.96, 5.93], "O84": [5.09, 5.59, 10.27], "O85": [6.61, 10.75, 9.64], "O86": [8.71, 9.92, 6.14], "O87": [10.83, 8.96, 1.07], "O88": [7.55, 9.1, 3.23], "O89": [2.63, 8.15, 2.28], "Zn90": [9.31, 9.74, 10.92], "Zn91": [3.38, 3.04, 2.48], "Zn92": [2.5, 2.79, 5.85], "Zn93": [7.36, 7.53, 2.01], "Zn94": [2.01, 5.19, 3.55], "Zn95": [7.1, 1.61, 10.35], "Zn96": [2.75, 7.88, 4.16], "Zn97": [6.07, 10.35, 3.41], "Zn98": [5.56, 3.35, 5.28], "Zn99": [5.35, 5.39, 3.52], "Zn100": [10.04, 3.86, 6.28], "Zn101": [10.63, 7.55, 2.73], "Zn102": [8.13, 1.13, 5.47], "Zn103": [3.49, 9.87, 9.66], "Zn104": [3.84, 5.79, 6.11], "W105": [1.26, 4.55, 8.1]}}, "gap_in_hse06_ev": 2.61, "gap_in_r2scan_ev": 1.39, "levels": [{"charges": "+3/+2", "above_valence_edge_in_hse06_ev": 2.78, "below_conduction_edge_in_hse06_ev": -0.17, "above_valence_edge_in_r2scan_ev": 2.08, "notes_on_hse06": ["Here it lies above the conduction edge, so charge +2 is at best metastable."]}, {"charges": "+2/+1", "above_valence_edge_in_hse06_ev": 3.21, "below_conduction_edge_in_hse06_ev": -0.6, "notes_on_hse06": ["Here it lies above the conduction edge, so charge +1 is at best metastable."]}, {"charges": "+1/0", "above_valence_edge_in_hse06_ev": null, "below_conduction_edge_in_hse06_ev": null, "notes_on_hse06": ["Here there is no value, as a carrier is spread over the cell at charge 0."]}, {"charges": "0/−1", "above_valence_edge_in_hse06_ev": null, "below_conduction_edge_in_hse06_ev": null, "notes_on_hse06": ["Here there is no value, as a carrier is spread over the cell at charge 0 and −1."]}], "vertical_levels": [{"from_charge": "+2", "to_charge": "+3", "above_valence_edge_in_hse06_ev": 1.12, "below_conduction_edge_in_hse06_ev": 1.49}, {"from_charge": "+1", "to_charge": "+2", "above_valence_edge_in_hse06_ev": 2.14, "below_conduction_edge_in_hse06_ev": 0.48}], "u_by_charge_in_hse06_ev": {"+2": 0.43}, "states_in_hse06": [{"charge": "+3", "unpaired_electrons": 0, "lowest_of_the_charges_tried_at_fermi_levels": "throughout the gap", "formation_energy_in_r2scan_ev": -4.32, "correction_included_in_hse06_ev": 1.52, "bonds_of_the_added_W": "O at 1.81, O at 1.82, O at 1.85, O at 2.00, O at 2.02, O at 2.07 Å", "unpaired_electrons_tried_in_either_method": [0], "starts": {"HSE06": 1, "r²SCAN": 8}, "largest_force_ev_per_angstrom": 0.021, "relaxed_positions_of_atoms_that_moved_over_0.15_angstrom": {"Ga2": [9.34, 5.04, 1.32], "Ga4": [6.21, 9.71, 10.93], "Ga6": [6.8, 2.62, 2.76], "Ga7": [10.8, 6.98, 5.56], "Ga10": [3.37, 11.08, 4.53], "Ga12": [5.22, 9.05, 6.0], "Ga14": [7.57, 3.16, 8.17], "In15": [9.05, 6.2, 9.17], "In17": [4.58, 4.18, 8.61], "In20": [5.05, 0.84, 7.66], "In21": [2.56, 8.34, 7.42], "In22": [6.27, 4.49, 0.36], "In24": [5.39, 7.35, 9.0], "In26": [10.25, 1.49, 8.14], "O31": [5.79, 2.78, 7.14], "O32": [8.38, 4.84, 7.67], "O33": [11.08, 5.52, 6.65], "O36": [2.39, 6.28, 7.87], "O38": [5.23, 3.3, 3.57], "O39": [0.01, 6.14, 0.77], "O40": [3.52, 1.18, 2.8], "O41": [0.28, 4.92, 9.23], "O42": [1.0, 6.73, 3.93], "O44": [1.76, 10.22, 4.29], "O48": [6.3, 3.42, 9.5], "O50": [3.7, 1.37, 5.79], "O52": [4.57, 9.01, 7.85], "O53": [3.1, 4.1, 6.89], "O54": [4.75, 8.61, 10.58], "O55": [5.27, 5.87, 7.46], "O58": [0.71, 3.03, 7.12], "O59": [4.74, 9.89, 4.45], "O61": [7.55, 8.46, 0.26], "O66": [8.62, 2.21, 6.88], "O67": [8.06, 3.94, 2.47], "O68": [2.68, 10.73, 0.55], "O70": [5.63, 10.64, 1.35], "O72": [6.4, 10.62, 6.63], "O73": [6.21, 2.52, 1.05], "O75": [0.6, 8.37, 6.47], "O80": [8.26, 5.39, 10.85], "O83": [3.6, 7.92, 5.75], "O84": [4.92, 5.72, 10.21], "O85": [6.55, 10.87, 9.49], "O86": [8.87, 9.77, 6.17], "O89": [2.84, 8.26, 2.2], "Zn92": [2.2, 2.62, 5.86], "Zn95": [7.16, 1.62, 10.57], "Zn96": [2.94, 7.73, 3.98], "Zn97": [6.1, 10.33, 3.22], "Zn98": [5.13, 2.8, 5.37], "Zn100": [9.72, 3.86, 6.35], "Zn101": [10.57, 7.49, 2.55], "Zn102": [8.07, 0.89, 5.51], "Zn103": [3.28, 9.87, 9.93], "W105": [1.44, 4.74, 7.84]}}, {"charge": "+2", "unpaired_electrons": 1, "carriers": "on or beside the defect", "formation_energy_in_r2scan_ev": -2.24, "correction_included_in_hse06_ev": 0.83, "bonds_of_the_added_W": "O at 1.80, O at 1.85, O at 1.86, O at 1.98, O at 2.00 Å", "atoms_with_most_spin": [{"atom": "W105", "spin": 0.7}], "other_minima": [{"uncorrected_energy_over_this_in_hse06_ev": -0.15, "unpaired_electrons": 1, "carriers": "some spread over the cell"}], "unpaired_electrons_tried_in_either_method": [1], "starts": {"HSE06": 3, "r²SCAN": 8}, "largest_force_ev_per_angstrom": 0.044, "relaxed_positions_of_atoms_that_moved_over_0.15_angstrom": {"In15": [9.15, 6.1, 9.07], "In21": [2.47, 7.96, 7.65], "In26": [10.38, 1.38, 8.18], "O32": [8.18, 4.78, 7.69], "O33": [10.71, 5.54, 7.02], "Zn92": [2.6, 2.77, 5.72], "Zn100": [9.69, 4.0, 6.32]}}, {"charge": "+1", "unpaired_electrons": 2, "carriers": "on or beside the defect", "correction_included_in_hse06_ev": 0.29, "bonds_of_the_added_W": "O at 1.86, O at 1.88, O at 1.93, O at 2.06, O at 2.06 Å", "atoms_with_most_spin": [{"atom": "W105", "spin": 1.38}], "other_minima": [{"uncorrected_energy_over_this_in_hse06_ev": -0.4, "unpaired_electrons": 2, "carriers": "some away from the defect"}, {"uncorrected_energy_over_this_in_hse06_ev": -0.11, "unpaired_electrons": 0, "carriers": "some spread over the cell"}], "unpaired_electrons_tried_in_either_method": [0, 2], "starts": {"HSE06": 4, "r²SCAN": 12}, "largest_force_ev_per_angstrom": 0.028, "relaxed_positions_of_atoms_that_moved_over_0.15_angstrom": {"In21": [2.46, 7.98, 7.63], "O36": [2.42, 5.93, 7.48]}}, {"charge": "0", "unpaired_electrons": 1, "carriers": "some spread over the cell", "bonds_of_the_added_W": "O at 1.80, O at 1.86, O at 1.86, O at 1.98, O at 2.00 Å", "atoms_with_most_spin": [{"atom": "W105", "spin": 0.7}], "other_minima": [{"uncorrected_energy_over_this_in_hse06_ev": 0.41, "unpaired_electrons": 3}, {"uncorrected_energy_over_this_in_hse06_ev": 0.42, "unpaired_electrons": 1}], "unpaired_electrons_tried_in_either_method": [1, 3], "starts": {"HSE06": 6, "r²SCAN": 12}, "largest_force_ev_per_angstrom": 0.019, "relaxed_positions_of_atoms_that_moved_over_0.15_angstrom": {"In15": [9.15, 6.09, 9.06], "In21": [2.48, 7.95, 7.66], "In26": [10.38, 1.37, 8.18], "O32": [8.18, 4.76, 7.66], "O33": [10.73, 5.53, 7.0], "O41": [0.19, 4.78, 9.44], "Zn92": [2.6, 2.76, 5.72], "Zn100": [9.67, 4.0, 6.32]}}, {"charge": "−1", "unpaired_electrons": 2, "carriers": "some spread over the cell", "bonds_of_the_added_W": "O at 1.86, O at 1.89, O at 1.93, O at 2.05, O at 2.06 Å", "atoms_with_most_spin": [{"atom": "W105", "spin": 1.43}], "other_minima": [{"uncorrected_energy_over_this_in_hse06_ev": 0.39, "unpaired_electrons": 0}], "unpaired_electrons_tried_in_either_method": [0, 2, 4], "starts": {"HSE06": 4, "r²SCAN": 14}, "largest_force_ev_per_angstrom": 0.043, "relaxed_positions_of_atoms_that_moved_over_0.15_angstrom": {"In21": [2.47, 7.95, 7.65], "O32": [8.11, 4.76, 7.7], "Zn100": [9.86, 3.88, 6.29]}}]}